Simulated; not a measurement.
{"material": "amorphous Sb₃₃Se₃₆Te₃₁", "nominal_atomic_percent": {"Sb": 33.0, "Se": 36.0, "Te": 31.0}, "how_its_cells_were_made": "A learned potential (a NEP) cooled 6 melts of about 100 atoms (starting temperature 1200 K) at 0.7 K/ps, under 0.3 GPa, and another, PET-MAD, annealed them. VASP, in r²SCAN+rVV10 without spin, then relaxed each glass's atoms and volume at 0 K. The melts were cooled under a load, which was chosen to bring six trial glasses near their measured densities. So fast a quench leaves more disorder than a real glass has, and the composition may really crystallise or unmix.", "cells": 6, "density": {"method": "The volume that VASP's r²SCAN+rVV10 gave after the learned potential's quench.", "known_error": "It was about 4% under the measured density in 32 chalcogenide glasses and films.", "g_per_cm3": 5.49}, "thermal_conductivity": {"method": "Calculated by the harmonic theory of Allen and Feldman, in r²SCAN+rVV10 without spin, by our plane-wave PAW DFT code. That relaxed each cell's atoms again at its volume, to 0.003 eV/Å, and found its force constants by perturbation theory, at 300 eV and Γ. They were interpolated to 4×4×4 wavevectors, with the long-ranged forces of the Born charges. Those forces are left out in cells 4 and 5, where the filled and empty levels at that k-point, which may be a defect's, lie within 0.5 eV, and the levels there are smeared by 0.05 eV. A mode's diffusivity sums its couplings to the others by the heat flux, and we gave that sum's delta function a Gaussian's standard deviation of 0.29 to 0.31 meV, which is four spacings of the lower half of the modes. The modes have Bose–Einstein statistics, and the structure is frozen at every temperature. Anharmonicity, the long free paths of sound waves, any electrons' heat and a film's interfaces are left out.", "known_error": "It usually reads low, and it failed its check on changes. For about 35 chalcogenide glasses and films at room temperature, it gave a median of about 0.75 of the measured value, and 0.6 to 1.15 for eight in ten. Most bulk selenides read about 0.7, as did Ge₂Sb₂Te₅, the best-measured film, while one laboratory's films and two Te-rich glasses mostly read high. It followed the changes among bulk Ge–Ga–Se glasses, but among like tellurides it did worse than assuming none. Other temperatures are unchecked, and many such glasses soften or crystallise below 600 K.", "numerical_tests": "In tests on about ten chalcogenide cells, another k-point moved the value at 300 K by up to 4%, and the recommended 500 eV by about 1% at most. Leaving out the Born charges' forces lowered it by 2 to 6%. VASP's force constants, with our own sum, gave 7% more in one cell. Twice the atoms moved GeSe₂'s by −1 ± 3%.", "cautions": ["Some of these results are doubtful; see the notes after them."], "at_300_k_w_per_m_k": 0.171, "its_standard_error_over_the_cells": 0.002, "by_cell_at_300_k_w_per_m_k": {"1": 0.175, "2": 0.178, "3": 0.173, "4": 0.17, "5": 0.162, "6": 0.168}, "thermal_diffusivity_at_300_k_mm2_per_s": 0.139, "by_temperature_w_per_m_k": {"100 K": 0.158, "150 K": 0.166, "200 K": 0.169, "250 K": 0.17, "300 K": 0.171, "400 K": 0.172, "500 K": 0.172, "600 K": 0.172}, "notes_on_the_results": {"cautions": ["In cells 3, 4 and 6, some interpolated modes away from Γ are imaginary, and are left out.", "In cell 3, halving or doubling the Gaussian changes the value at 300 K by 20%.", "In cells 3 and 4, halving or doubling the Gaussian changes the value at 100 K by 10 to 21%."]}}, "minimum_thermal_conductivity": {"method": "Cahill and Pohl's formula, for comparison, with the speeds of sound from Voigt's averages of VASP's r²SCAN+rVV10 elastic constants. For those a learned potential proposed how the ions follow a strain.", "known_error": "It reads high. For about 35 chalcogenides, the value at 300 K was a median 1.3 times the measured one, and 1.1 to 2.1 for eight in ten. Such cells' Young's moduli average about 14% under the measured ones, so the speeds are probably a little low.", "longitudinal_and_transverse_speeds_km_per_s": [2.22, 1.19], "at_300_k_w_per_m_k": 0.25, "at_high_temperature_w_per_m_k": 0.25}, "thermodynamics": {"method": "Our harmonic sums over the same r²SCAN+rVV10 modes of our DFT code, at constant volume.", "known_error": "They weren't checked against measurements. They leave out anharmonicity, expansion, the glass transition and the configurational entropy.", "heat_capacity_j_per_g_k": {"100 K": 0.186, "150 K": 0.208, "200 K": 0.217, "250 K": 0.222, "300 K": 0.224, "400 K": 0.227, "500 K": 0.228, "600 K": 0.229}, "vibrational_entropy_at_300_k_j_per_k_and_mole_of_atoms": 47.8, "zero_point_energy_mev_per_atom": 19.3}, "vibrations": {"method": "Our sums over the same harmonic r²SCAN+rVV10 modes and Allen–Feldman diffusivities of our DFT code, with the cells pooled. A participation ratio is 1 where all atoms share a mode's energy equally.", "known_error": "They weren't checked against measurements. In four cells of various glasses, VASP's wavenumbers agreed within about 5 cm⁻¹ (root mean square). So small a cell describes the lowest band poorly, and overstates a localised mode's participation ratio.", "columns": ["per cent of the modes", "their mean diffusivity in mm²/s", "per cent of the conductivity at 300 K", "their mean participation ratio at Γ", "per cent of the infrared intensity at Γ, by the Born charges of cells 1, 2, 3 and 6"], "by_wavenumber_per_cm": {"0 to 20": [3.4, 0.602, 15.1, 0.42, 0.9], "20 to 40": [11.6, 0.288, 24.6, 0.48, 4.1], "40 to 60": [14.8, 0.194, 21.1, 0.49, 6.0], "60 to 80": [14.3, 0.14, 14.7, 0.44, 9.9], "80 to 100": [11.4, 0.102, 8.4, 0.37, 9.9], "100 to 120": [7.4, 0.075, 4.0, 0.24, 13.9], "120 to 140": [6.4, 0.06, 2.7, 0.17, 13.4], "140 to 160": [7.3, 0.061, 3.2, 0.18, 13.7], "160 to 180": [8.0, 0.053, 3.0, 0.2, 11.6], "180 to 200": [7.1, 0.042, 2.0, 0.16, 9.4], "200 to 220": [6.6, 0.024, 1.1, 0.12, 5.5], "220 to 240": [1.8, 0.011, 0.1, 0.06, 1.7], "240 to 260": [0.1, 0.001, 0.0, 0.02, 0.1]}}, "run_times": ["r²SCAN+rVV10 relaxation, perturbation theory with a field and Allen–Feldman sums in our DFT code, 4 runs (97 to 103 atoms): 1,207 to 3,336 s each on 16 vCPUs (AMD EPYC).", "r²SCAN+rVV10 relaxation, perturbation theory and Allen–Feldman sums in our DFT code, 2 runs (97 to 103 atoms): 1,072 to 3,530 s each on 16 vCPUs (AMD EPYC)."]}